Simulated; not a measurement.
{"formula": "MgPdO3", "space_group": "R3c", "property": "dielectric response", "method": {"name": "r²SCAN perturbation theory, at 0 K", "program": "our DFT code", "known_error": "In our tests against measurements, in r²SCAN, electronic permittivities over 5, in transition metals' compounds, were typically 16% too high (12 crystals), and static ones under 20 in those compounds were 13% off (10, mostly measured at room temperature)."}, "notes": ["In our tests on crystals that have gaps under 1.5 eV and no Pb or Bi, the electronic permittivity was up to 40% off.", "The indices and the reflectance, at normal incidence, hold well below the gap and above the vibrations, and the polarisability is by Clausius and Mossotti's relation. A single permittivity is a mean over directions, and the single index and the reflectance follow from the mean electronic permittivity. The principal indices are listed lowest first, and the birefringence is their spread.", "Tensors have x along a and y in the plane of a and b, and a Born tensor is that of the atom at its site's listed position, with a row for each direction of the field.", "The listed frequencies are harmonic, at Γ and transverse, with each degenerate set given once. Stability away from Γ wasn't calculated.", "The static permittivity is for a cell that keeps its shape, so it leaves out any part from a piezoelectric strain."], "caution": "Some of these results are doubtful; see the notes after them.", "structure": {"cell": {"a": 5.121, "c": 13.665}, "sites": [["Mg", "6a", 0, 0, 0], ["Pd", "6a", 0, 0, 0.2026], ["O", "18b", 0.0372, 0.3626, 0.2724]], "relaxed_in": "r²SCAN", "starting_structure": "a calculated one from the Open Quantum Materials Database"}, "values": {"static_permittivity": 14.5, "electronic_permittivity": 10.7, "ionic_permittivity": 3.79, "refractive_index": 3.28, "principal_refractive_indices": [3.207, 3.207, 3.408], "birefringence": 0.201, "reflectance_below_the_gap": 0.283, "electronic_polarisability_Å3_per_formula_unit": 9.44, "static_permittivity_tensor": [[13.8, 0, 0], [0, 13.8, 0], [0, 0, 15.9]], "electronic_permittivity_tensor": [[10.3, 0, 0], [0, 10.3, 0], [0, 0, 11.6]], "born_charges_e": [{"site": "Mg", "mean": 1.96, "tensor": [[1.97, 0.15, 0], [-0.15, 1.97, 0], [0, 0, 1.93]]}, {"site": "Pd", "mean": 2.99, "tensor": [[2.7, 2.06, 0], [-2.06, 2.7, 0], [0, 0, 3.55]]}, {"site": "O", "mean": -1.65, "tensor": [[-0.8, -0.08, 0.21], [-0.13, -2.32, -1.33], [0.3, -1.26, -1.83]]}], "infrared_active_frequencies_cm-1": [262, 288, 295, 339, 368, 380, 405, 508, 513, 552, 564, 599, 614], "permittivity_that_each_adds": [0.18, 0.08, 0.23, 0.0, 0.03, 0.16, 0.14, 0.35, 0.38, 0.51, 0.8, 0.93, 0.0], "other_optical_frequencies_cm-1": [234, 381, 448, 562, 606], "highest_polar_longitudinal_frequency_cm-1": 654}, "ground_state": {"method": "r²SCAN", "program": "our DFT code", "energy_above_hull_meV_per_atom": 33, "magnetic_order": "none"}, "repeats": [{"of": "the dielectric response", "report": ["VASP calculated the response to a field from finite fields, and the vibrations at Γ from displacements in r²SCAN, for the crystal as our DFT code relaxed it.", "Electronic permittivity ε∞, with the ions held: 10.20 in the plane of a and b and 11.54 along c, with a mean of 10.65. Well below the gap and above the vibrations, the mean gives a refractive index of 3.263, and the birefringence is 0.203, with the higher index for a field along c.", "Born charges in e, as means over directions: Mg +1.96, Pd +2.96 (principal values +2.68, +2.68 and +3.52), O −1.64 (principal values −3.37, −1.03 and −0.51). For a shift and a field along c they are +1.93, +3.52 and −1.82.", "Static permittivity, with the ions free and the cell held: 13.7 in the plane of a and b and 15.7 along c, with a mean of 14.4. Of the 3.72 that the ions add to the mean, 0.93 comes from the vibration at 600 cm⁻¹ (kinetic energy 86% O and 10% Pd), 0.80 from that at 566 cm⁻¹ (90% O and 10% Pd) and 0.49 from that at 553 cm⁻¹ (86% O). The lowest vibration that adds 0.1 or more is at 262 cm⁻¹ (89% Pd), and adds 0.17. The polar vibrations' mean frequency, weighted by what each adds and taken over inverse squares, is 461 cm⁻¹.", "Optical vibrations at Γ, without the longitudinal shift, run from 235 to 615 cm⁻¹, and number 27. The lowest one's kinetic energy is 64% Pd and 30% Mg, and the highest one's 92% O. With the field that a long polar wave brings, the highest frequency in any direction is 655 cm⁻¹, and that vibration's kinetic energy is 81% O and 13% Pd.", "VASP's response to a field is on a fixed k-mesh, and unlike our DFT code's has no test of its own error. We set its finite fields up to 2.5 times as strong as those from which VASP warns of tunnelling."]}], "notes_on_the_results": {"notes": ["The k-mesh may be coarse for the vibrations. It wasn't refined further, since a small error in their forces would change the static permittivity by under 4%.", "The least direct gap is only 1.01 eV in r²SCAN, whose gaps are usually too narrow, so the electronic permittivity and the figures that grow with it may be too large. In our tests r²SCAN's ε∞ was 7% above measurement in GaAs, but 29% in Cu₂O, whose band edge has d states.", "Of the 3.79 that the ions add to the mean permittivity, 0.93 comes from the vibration at 599 cm⁻¹ (kinetic energy 86% O and 10% Pd), 0.80 from that at 564 cm⁻¹ (90% O and 10% Pd) and 0.51 from that at 552 cm⁻¹ (86% O). The lowest vibration that adds 0.1 or more is at 262 cm⁻¹ (89% Pd), and adds 0.18. The polar vibrations' mean frequency, weighted by what each adds and taken over inverse squares, is 460 cm⁻¹.", "The lowest optical vibration's kinetic energy is 64% Pd and 30% Mg, and the highest one's 92% O.", "The remaining notes are on the crystal's structure and ground state.", "In our tests on compounds of Rh, Ir, Pd, Pt or Au with oxygen or a halogen, so narrow a gap in r²SCAN was typically 45 to 65% narrower than HSE06's, which may itself be too wide."]}, "run_times": {"this_property": ["Our DFT code, r²SCAN DFPT Γ-point phonons, permittivity and Born charges with their ground state (10 atoms, 6×6×6 k-mesh, further k-points of its own for the field's response): 33 s on 16 vCPUs (Intel Xeon)."]}}